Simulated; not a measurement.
{"formula": "Sr2RhIr", "space_group": "Cm", "property": "a calculation that gave no result", "of": {"calculation": "the spins' linear response", "settings": {"transition": "Néel", "functional": "r2SCAN"}}, "method": {"name": "the spins' linear response, for the crystal as relaxed in r²SCAN+rVV10", "program": "dft"}, "notes": ["The remaining notes are on the crystal's structure and ground state.", "The magnetic orders were compared without spin–orbit coupling, which is strong on Rh and Ir, and can change which is lowest.", "r²SCAN+rVV10 can give a metal moments that are too large, or that the real one lacks, and can choose the wrong order."], "caution": "The crystal's structure or ground state is in some doubt; see the notes after the results.", "structure": {"cell": {"a": 7.513, "b": 4.271, "c": 8.501, "beta": 106.82}, "sites": [["Sr", "2a", 0, 0, 0], ["Sr", "2a", 0.1623, 0, 0.4961], ["Rh", "2a", 0.4181, 0, 0.2477], ["Ir", "2a", 0.7441, 0, 0.2484]], "relaxed_in": "r²SCAN+rVV10", "starting_structure": "a calculated one from the Alexandria database"}, "ground_state": {"method": "r²SCAN+rVV10", "program": "dft", "energy_above_hull_meV_per_atom": 59, "magnetic_order": "antiferromagnetic", "kind_of_order_is_decided_in_this_method": false}, "notes_on_the_results": {"notes": ["The calculation in r²SCAN gave no ordering temperature. The response couldn't be completed, as happens where a moment dies on the finer mesh or the state is unstable, so there are no values.", "The remaining notes are on the crystal's structure and ground state.", "The crystal's structure is within 0.1 Å of space group R3m.", "The magnetic order is undecided, since the lowest states are too close to rank with confidence."]}, "run_times": {"this_calculation": ["r²SCAN single point (8 atoms, 80 k-points, spin-polarised, light settings): 12 s on 4 vCPUs (AMD EPYC).", "r²SCAN single point with exchange couplings, stopped by an error (8 atoms, 432 k-points, spin-polarised): 5.2 min on 16 vCPUs (AMD EPYC).", "Together these used 85 vCPU-minutes."]}}